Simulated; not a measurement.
{"formula": "SrCaGe", "space_group": "Pnma", "property": "vacancy", "of": {"defect": "Ge vacancy", "charge": 0}, "method": {"name": "r²SCAN supercell, relaxed in a fixed cell", "program": "dft", "known_error": "In 25 pure metals the vacancy's energy was 0.3 eV from the measured one on average and up to 1.1 eV off, and five vacancies other than O's in compounds with a gap were 0.2 to 1.1 eV too low; no alloy or metallic compound was checked, and of magnetic compounds only two oxides, whose O vacancies were 0.3 and 0.9 eV too high."}, "notes": ["It is in a supercell of 72 atoms that repeats every 12.2 Å.", "In the compound the chemical potential of Ge is at most its element's, and wherever it is lower, the vacancy costs less by as much.", "This functional tends to spread electrons that may really be localised, with a distortion and a deep level, and no starting structure was made to localise a single one.", "Only the neutral defect was calculated, though in a crystal with a gap a charged one may cost less."], "structure": {"cell": {"a": 8.123, "b": 4.95, "c": 9.11}, "sites": [["Sr", "4c", 0.0216, 0.25, 0.1789], ["Ca", "4c", 0.1474, 0.25, 0.5748], ["Ge", "4c", 0.2681, 0.25, 0.8953]], "relaxed_in": "r²SCAN", "starting_structure": "a measured one from the Crystallography Open Database"}, "values": {"formation_energy_with_its_atom_put_in_its_element_eV": 3.35, "the_same_with_no_atom_moved_eV": 3.59, "element_as": "Ge (space group Fd-3m)", "change_of_net_moment_muB": null}, "ground_state": {"method": "r²SCAN", "program": "dft", "energy_above_hull_meV_per_atom": 0, "magnetic_order": "none"}, "notes_on_the_results": {"notes": ["Relaxing moves the nearest atoms: 4 Ca by 0.05 Å inwards on average; 5 Sr by 0.03 to 0.18 Å outwards.", "It has a moment of 1.65 μB. This cell's electrons don't divide between the spins in whole numbers, as a lone defect's would, so its moment is unsure. The crystal's gap in r²SCAN is 0.74 eV, and the vacancy leaves 1.0 electrons in it, about 0.6 eV above the valence band, and 1.0 electrons in the conduction band or near it. Electrons or holes crowd the band of so small a cell, and an estimate of that, 0.14 eV, has been taken off the energy. Even so, the vacancy's energy can lie 0.5 eV from a lone one's.", "A learned potential (PET-OMat) gave DFT its first guess, and found no other low minimum by pushing the atoms around this vacancy.", "The remaining notes are on the crystal's structure and ground state.", "At its size, the gap in r²SCAN is typically 20 to 40% too narrow, by our tests, and can be under half the real one."]}, "run_times": {"this_property": ["The learned potential PET-OMat, relaxations of a supercell with a vacancy (71 atoms, 1 defect position): 36 s on 16 vCPUs (AMD EPYC).", "r²SCAN relaxation in a fixed cell, 3 runs (4 k-points): from 20 s (72 atoms, 4 steps) to 2.4 min (71 atoms, spin-polarised, 4 steps) on 16 vCPUs, summing to 3.1 min.", "r²SCAN single point, 4 runs (71 atoms, spin-polarised): from 41 s (4 k-points) to 9.7 min (3×3×3 k-mesh) on 16 vCPUs, summing to 14 min.", "r²SCAN single point, 2 runs (12 atoms): 12 s (24 k-points) and 30 s (162 k-points) on 4 vCPUs (Intel Xeon).", "Together these used 4.6 vCPU-hours.", "Its runs, timed or not, include those on the perfect crystal, but not any shared ones behind its element's energy."]}}